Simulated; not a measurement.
{"formula": "Ba3CaRu2O9", "space_group": "P-3m1", "property": "Raman spectrum", "method": {"name": "harmonic modes at Γ, from force constants by displacements in r²SCAN, and Raman tensors by perturbation theory in PBEsol, with Placzek's formula for a powder's areas at 532 nm and 300 K, off resonance", "program": "The DFT code, with our own scripts for the modes, their symmetries and their areas", "known_error": "In our tests on 11 magnets with a gap, ten of them with a U, half of 62 measured Raman lines were met within 1.2%, and nine in ten within 3.8%."}, "notes": ["Strongest means of largest area. Widths aren't calculated, and a narrow line may stand taller.", "At third order the DFT code takes a magnet only in a GGA without a U, whose gap is usually far too narrow, and the response may then be several times too large. So the lines' areas, the permittivity and any longitudinal frequency are unsettled, and nothing that rests on them counts as a value.", "Only a few kinds of bond are examined in naming a mode's motion, so it may also stretch others.", "Scattering by magnons is left out.", "The remaining notes are on the crystal's structure and ground state.", "r²SCAN can choose the wrong magnetic order, or give one to a crystal that really has none."], "caution": "Some of these results are doubtful; see the notes after them.", "values": {"lines_allowed_by_symmetry": 9, "strongest_line_cm-1": null, "strongest_line_percent_of_area": null, "strongest_line_efficiency_1e-9_per_cm_per_sr": null, "total_efficiency_1e-9_per_cm_per_sr": null, "lines": [{"frequency_cm-1": 92, "symmetry": "A1g", "area_percent_of_strongest": null, "kinetic_energy_and_motion": "Ba 97%"}, {"frequency_cm-1": 98, "symmetry": "Eg", "area_percent_of_strongest": null, "kinetic_energy_and_motion": "Ba 94%"}, {"frequency_cm-1": 158, "symmetry": "Eg", "area_percent_of_strongest": null, "kinetic_energy_and_motion": "O 67%, Ru 27%"}, {"frequency_cm-1": 237, "symmetry": "A1g", "area_percent_of_strongest": null, "kinetic_energy_and_motion": "Ru 76%, O 22%"}, {"frequency_cm-1": 285, "symmetry": "Eg", "area_percent_of_strongest": null, "kinetic_energy_and_motion": "O 54%, Ru 45%"}, {"frequency_cm-1": 359, "symmetry": "Eg", "area_percent_of_strongest": null, "kinetic_energy_and_motion": "O 85%"}, {"frequency_cm-1": 410, "symmetry": "A1g", "area_percent_of_strongest": null, "kinetic_energy_and_motion": "O 84%, Ru 15%"}, {"frequency_cm-1": 610, "symmetry": "Eg", "area_percent_of_strongest": null, "kinetic_energy_and_motion": "O 91%; stretches Ru–O"}, {"frequency_cm-1": 778, "symmetry": "A1g", "area_percent_of_strongest": null, "kinetic_energy_and_motion": "O 94%; stretches Ru–O"}], "optical_modes_by_where_symmetry_allows_them": {"Raman": "4A1g + 5Eg", "infrared": "7A2u + 9Eu", "neither Raman nor infrared": "2A1u + A2g"}, "mean_electronic_permittivity_in_PBEsol": null}, "structure": {"cell": {"a": 5.814, "c": 7.162}, "sites": [["Ba", "1a", 0, 0, 0], ["Ba", "2d", "1/3", "2/3", 0.3287], ["Ca", "1b", 0, 0, 0.5], ["Ru", "2d", "1/3", "2/3", 0.838], ["O", "3e", 0.5, 0, 0], ["O", "6i", 0.1794, 0.8206, 0.687]], "relaxed_in": "r²SCAN", "starting_structure": "a calculated one from the Materials Project"}, "ground_state": {"method": "r²SCAN", "program": "dft", "energy_above_hull_meV_per_atom": 0, "magnetic_order": "antiferromagnetic"}, "notes_on_the_results": {"notes": ["By the unsettled areas, the line of largest area, at 285 cm⁻¹ and of symmetry Eg, has an efficiency of 25269 × 10⁻⁹ per cm and steradian, and 26% of the area of all the lines. Together, they have 95683 × 10⁻⁹ per cm and steradian.", "The line at 237 cm⁻¹ is 87% as strong as the strongest, so a small error could make them change places.", "For the three strongest lines by the unsettled areas, the sites with at least 15% of the kinetic energy are: O2 (54%) and Ru (45%) in the Eg line at 285 cm⁻¹; Ru (76%) and O2 (22%) in the A1g line at 237 cm⁻¹; Ba2 (97%) in the A1g line at 92 cm⁻¹. An element's sites are numbered in the structure's order.", "With a least direct gap of only 0.53 eV in PBEsol, the Raman strengths are rough, and in our test a gap of 1.2 eV gave ZnO the wrong strongest line. They grow fast as a gap narrows, so any error in the gap shows in them, and a laser of 2.33 eV that is near the real gap, or above it, gives other strengths, by resonance.", "A separate calculation of its harmonic spectrum, by frozen waves, found no imaginary mode at its own wavevectors.", "The remaining notes are on the crystal's structure and ground state.", "Without a U, the gap in r²SCAN of a compound with moments on an open d shell can be several times too narrow.", "The ground state leaves out spin–orbit coupling, which is strong on Ru, and can change or remove the moments, and with them the order and any gap."]}, "run_times": {"this_property": ["r²SCAN finite-difference Γ-point phonons with their ground state (15 atoms, 135 k-points, spin-polarised): 3.4 min on 16 vCPUs (AMD EPYC).", "PBEsol single point, 3 runs (15 atoms, spin-polarised): from 14 s (4×4×4 k-mesh) to 30 s (243 k-points) on 4 vCPUs (AMD EPYC), summing to 58 s.", "PBEsol DFPT Raman tensors and χ⁽²⁾ with their ground state (15 atoms, 4×4×4 k-mesh, 384-point k-mesh for the field's response in a reduced basis, spin-polarised): 42 min on 16 vCPUs (AMD EPYC).", "PBEsol single point with band energies, 2 runs (15 atoms, 243 k-points, spin-polarised): 15 s (bands at 41 k-points) and 24 s (bands at 76 k-points) on 16 vCPUs (AMD EPYC).", "PBEsol single point with band energies (15 atoms, 243 k-points, bands at 11 k-points, spin-polarised): 37 s on 4 vCPUs (AMD EPYC).", "Together these used 12 vCPU-hours."]}}